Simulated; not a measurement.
{"formula": "CsLiIn2Cl8", "space_group": "R-3", "property": "Bader charges", "method": {"name": "r²SCAN+rVV10, with Bader's analysis of the density", "program": "our DFT code", "known_error": "In our tests on over 100 crystals, our DFT code's and VASP's mean charges of an element differed by 0.01 e in the median, and by about 0.3 e at most, in perchlorates, where our DFT code's match a calculation with all the electrons."}, "notes": ["A Bader charge is not an oxidation state: in a salt it's usually smaller, and in an alloy it also counts how the atoms share the space.", "Our own script averages the atoms' charges, and gives any maximum of the density on a bond between two like atoms of a non-metal or metalloid to those atoms.", "The remaining notes are on the crystal's structure and ground state.", "The gap of a halide in r²SCAN+rVV10 is typically 25 to 35% too narrow, by our tests."], "values": {"mean_charges_e": {"Cs": 0.89, "Li": 0.92, "In": 1.67, "Cl": -0.64}, "mean_basin_volumes_Å3": {"Cs": 37.6, "Li": 3.7, "In": 17.1, "Cl": 31.6}}, "structure": {"cell": {"a": 6.467, "c": 27.171}, "sites": [["Cs", "3a", 0, 0, 0], ["Li", "3b", 0, 0, 0.5], ["In", "6c", 0, 0, 0.2424], ["Cl", "6c", 0, 0, 0.3302], ["Cl", "18f", -0.0039, 0.3537, 0.2202]], "relaxed_in": "r²SCAN+rVV10", "starting_structure": "a calculated one from the Alexandria database"}, "ground_state": {"method": "r²SCAN+rVV10", "program": "our DFT code", "energy_above_hull_meV_per_atom": 50, "magnetic_order": "none"}, "run_times": {"this_property": ["Our DFT code, r²SCAN+rVV10 single point with Bader charges (12 atoms, 196 k-points): 11 s on 16 vCPUs (Intel Xeon)."]}}